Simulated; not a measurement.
{"formula": "Eu2Pt3CuSi4", "space_group": "P-4m2", "property": "plasma frequency and Fermi velocity", "method": {"name": "r²SCAN", "program": "The DFT code and BoltzTraP2 26.3.1", "known_error": "In our tests on 28 metals, its plasma frequencies missed the measured ones by 13% in the median and were mostly too high, most of all in the magnets Fe and FeSn, at 1.7 and 2.6 times the measured."}, "notes": ["BoltzTraP2 interpolated the bands from 1855 irreducible k-points. The sums over the Fermi surface are at 300 K, without spin–orbit coupling. The plasma frequency is Drude's, unscreened. All electrons are taken to have one mean free path λ, which isn't calculated. Correlations that make electrons heavier are left out.", "These are the figures of the magnetic order that is given, and can change much with that order.", "The remaining notes are on the crystal's structure and ground state.", "r²SCAN puts Eu's filled 4f levels too high, which narrows the gap of a compound of divalent Eu or closes it, and its volume can be 5% too small. It also binds trivalent Eu too weakly, by about 0.6 eV for each Eu atom beyond its usual error, in our test against measurement.", "r²SCAN can choose the wrong magnetic order in a metal."], "caution": "The crystal's structure or ground state is in some doubt; see the notes after the results.", "values": {"plasma_frequency_eV": 3.06, "rms_fermi_velocity_1e5_m_per_s": 3.31, "resistivity_times_mean_free_path_1e-16_ohm_m2": 18.8, "lowest_plasma_frequency_eV": 2.14, "highest_plasma_frequency_eV": 3.43, "resistivity_times_mean_free_path_along_best_axis_1e-16_ohm_m2": 15.7, "resistivity_times_mean_free_path_along_worst_axis_1e-16_ohm_m2": 30.8}, "structure": {"cell": {"a": 4.223, "c": 9.845}, "sites": [["Eu", "2g", 0, 0.5, 0.2501], ["Pt", "1a", 0, 0, 0], ["Pt", "2g", 0, 0.5, 0.6234], ["Cu", "1b", 0.5, 0.5, 0], ["Si", "1c", 0.5, 0.5, 0.5], ["Si", "1d", 0, 0, 0.5], ["Si", "2g", 0, 0.5, 0.871]], "relaxed_in": "r²SCAN", "starting_structure": "a guess, made by putting other elements into another crystal's structure, and relaxing or resizing it with learned potentials"}, "ground_state": {"method": "r²SCAN", "program": "dft", "energy_above_hull_meV_per_atom": 0, "magnetic_order": "antiferromagnetic"}, "notes_on_the_results": {"notes": ["The plasma frequency is 3.43 eV in the ab plane and 2.14 along c, with a root mean square of 3.06. On their own k-mesh, these sums have 0.57 states per eV and atom at the Fermi level.", "The resistivity times λ is 15.7 × 10⁻¹⁶ Ω m² in the ab plane and 30.8 along c, with a harmonic mean of 18.8.", "The remaining notes are on the crystal's structure and ground state.", "Spin–orbit coupling takes the ground state's density of states at the Fermi level from 0.63 to 0.80 per eV per atom. So large a change may come from a sharp peak, and is then unreliable."]}, "run_times": {"this_property": ["r²SCAN single point with band energies, 16 runs (20 atoms, 288 k-points, spin-polarised): from 1.7 min (bands at 300 k-points) to 14 min (bands at 320 k-points) on 16 vCPUs, summing to 67 min.", "BoltzTraP2, band interpolation and Boltzmann transport, 5 runs (20 atoms): from 4 s (40 bands, 50 irreducible k-points) to 35 s (42 bands, 1,855 irreducible k-points) on 4 vCPUs (AMD EPYC), summing to 69 s.", "Together these used 18 vCPU-hours."]}}